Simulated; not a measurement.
{"property": "core-level binding energies and their shifts (XPS)", "surface": "bare Si₀.₅Ge₀.₅(100), with buckled dimers (p(2×2))", "species": "ZnEt2 (diethylzinc), after a reaction on the surface. It is split into C2H5Zn (bonded to the surface's Ge) and C2H5 (bonded to the surface's Si). Within the adsorbate 1 Zn–C bond opened.", "structure_from": "r²SCAN+rVV10 in our DFT code relaxed it, after a search with a learned potential. That search was for the whole adsorbate and met this product on the way, so other products may lie lower, and the barrier to it wasn't calculated. In that functional it lies at -2.84 eV from the clean slab and the free adsorbate.", "series": ["Core levels of the products of the adsorption of ZnEt2 on the bare (100) faces of group IV, changing the crystal", "Core levels of the products of the adsorption of ZnEt2 on Si₀.₅Ge₀.₅(100), changing how the surface is ended"], "slab": "The slab was cut from the bulk crystal, with 7 atomic layers and an H-capped back. The lowest 2 layers and their H are held. Here its cell has 28 Si, 28 Ge, 26 H, Zn and 4 C in all, on 1.22 nm², which makes 0.82 of the added species per nm². The alloy is one random arrangement, with each layer half Ge and every dimer Si–Ge, whereas Ge gathers at a real face.", "definition": "A binding energy is the energy that takes one electron out of that atom's core shell, with the other electrons relaxed and the nuclei held, as in the main line of an X-ray photoelectron spectrum (XPS). It counts from the clean face's vacuum level, with the substrate's own lines held where they are on the clean face, as spectra are aligned in practice. A measured spectrum counts from the sample's Fermi level, and so lies several eV lower, so it's the distances between the lines here, the substrate's included, that compare with one. A shift is this line less the other, so that a positive one is a higher binding energy. Its initial-state part is the change in the depth of the shell's Kohn–Sham level without a hole, and its final-state part is the rest, which is negative where the hole is better screened. Satellites, multiplets and vibrations are left out.", "method": "Plane-wave PAW DFT in VASP 6.6.1, in r²SCAN, HSE06 and PBEsol, all on that one structure, with a cutoff of 450 eV, real-space projectors, Gaussian smearing of 0.05 eV, a shifted 2×2 mesh, and the Coulomb kernel cut off across the vacuum. The PAW files are Si_GW, Ge_d, H, Zn and C. Each energy is the difference of two self-consistent total energies, with and without the hole (ΔSCF). The hole is spherical and has no spin, and the rest of the core is frozen. The runs have no spin. The electron leaves the slab. Our own classical correction turns the thin slab, with a hole in every cell, into a thick solid with one hole. It treats the hole as a charge in a layered dielectric (after Komsa and Pasquarello, Phys. Rev. Lett. 110, 095505, 2013), whose permittivity is the slab's own answer to a field in r²SCAN. With a hole the bands' fillings are held, with few or no empty bands, so VASP's warnings of too few bands and of their order are expected. The energy is minimised until a step gains under 3 meV, or for at most 16 steps (twice, if those still gain over 30), in PBEsol from the ground state's orbitals, and then in each other functional from the last one's. That aims at the state which grows out of the ground state, though where the hole pulls an empty level down, electrons can drift into it. Ge's 3d shell is in the valence, so a hole in its 3p shell stands in for one in 3d. HSE06 took one point of that mesh, plus r²SCAN's change from there to the whole mesh. Charges are Bader's, from critic2, and count the hole's own. They're only a rough guide to a shift, since a hole makes its atom's basin swell, and the border between two atoms of one element moves easily. So a species' gain of Bader electrons overstates what the hole draws from the slab, most of all where its atom is bonded to the surface. A bond here is a distance within about 0.4 Å of the sum of two covalent radii.", "scale": "The calculation gives only differences, so each functional is made to match one measured line of each element, which no shift depends on: Zn 2p3/2 at 1021.8 eV from the Fermi level in zinc (as given by the X-Ray Data Booklet), with HSE06 made to match r²SCAN on ZnMe2 gas instead; C 1s at 290.84 eV in CH4 gas (as given by Wang and Chong, 2025); Ge 3d5/2 at 36.85 eV in GeH4 gas (our estimate from the unresolved doublet's 36.9 eV in Perry and Jolly, 1973, on a later calibration); Si 2p3/2 at 107.1 eV in SiH4 gas (our estimate from the 107.3 eV that Ozaki et al., 2016 give for Si 2p, which we take for the doublet's centre). ", "known_errors": "Our lab check was on bare and ended faces of Si, Ge, diamond and SiC, small organic molecules on Si and Ge, and bare III–V faces. r²SCAN missed 31 measured shifts between two lines of one element in one sample by 0.12 eV on average, or 25% of their mean size (HSE06 by 0.12 eV and PBEsol by 0.14 eV), and by 0.6 at most, and had the right sign in 24 of the 25 of 0.2 eV or more. It missed 6 distances between lines of unlike elements by 0.17 eV on average, or 0.06% (HSE06 by 0.16 eV and PBEsol by 0.24 eV), and by 0.3 at most. In a change of those from one species or surface to another it missed by 0.23 eV, or 25% of the changes' mean size. That met our own marks. It had no case like this one, with such a species on this sort of substrate, so these values' errors may be larger. The scale of Zn is set in a metallic crystal, and carries over to other materials less well. On such scales r²SCAN's binding energies of gases were off from measurements by -0.1 to +0.1 eV for Sn, -1.2 to -0.3 eV for Ti, -1.1 to -0.3 eV for Cr, +0.3 to +0.4 eV for Fe and +0.2 to +0.9 eV for Co (at most 0.3%), and no other element was tested. A distance between such a line and another element's has that error too, and shifts between like compounds should be surer. On the molecules by which we chose the PAW files, r²SCAN's shifts differed on average from those of all-electron PySCF, whose whole core relaxes, by 0.14 eV for Zn (6%; 3 molecules; 0.29 eV in the final-state part alone), 0.05 eV for C (1%; 10 molecules; 0.03 eV in the final-state part alone), 0.04 eV for Ge (1%; 5 molecules; 0.10 eV in the final-state part alone) and 0.18 eV for Si (7%; 6 molecules; 0.11 eV in the final-state part alone). In tests on a few insulators and semiconductors, a line moved by 0.03 eV on average and 0.16 at most with the holes twice as far apart, at the same coverage (21 holes, in PBEsol); by 0.03 eV on average and 0.10 at most with a thicker slab (9 holes, in PBEsol); by 0.01 eV on average and 0.08 at most with a finer k-mesh (15 holes, in PBEsol); by 0.03 eV on average and 0.13 at most with a cutoff of 600 eV and exact projectors (9 holes, in r²SCAN). Between our thin slabs of one compound, the distance of the substrate's own lines from each other varies by up to about 0.4 eV (0.7 in SrTiO₃). No shift of a surface species from a free molecule was checked against measurements, and such a one also has the error of the face's vacuum level. The lines are for this coverage, and include the field of the species in the other cells. In three PBEsol tests outside metals, a quarter of the coverage moved a line by 0.14 to 0.37 eV, or 14 to 27% of the species' change to the vacuum level. A line also depends on its structure: bonds 0.02 Å shorter moved one molecule's Hf 4f by 0.22 eV.", "substrate": {"about": "Its own lines are of a hole on one atom near the clean slab's middle, which is only 4 Å under its outermost atoms, moved by their initial-state shifts to the mean of that element's atoms there.", "binding_energy_eV": {"Si 2p3/2": {"r²SCAN": 104.21, "HSE06": 104.23, "PBEsol": 104.29}, "Ge 3d5/2": {"r²SCAN": 33.92, "HSE06": 33.94, "PBEsol": 33.93}}, "standard_deviation_of_those_atoms'_levels_in_r²SCAN_eV": {"Si": 0.13, "Ge": 0.08}, "electronic_permittivity_in_the_slab's_middle_in_r²SCAN": 14.1, "change_of_the_vacuum_level_from_the_clean_face's_in_r²SCAN_eV": -0.58}, "lines": [{"line": "Zn 2p3/2", "atom": "Zn1", "which_is": "Zn in C2H5Zn, bonded to C, and to Ge of the surface", "atoms_like_it_with_itself": 1, "bond_lengths_ang": {"C": [1.94], "surface Ge": [2.36]}, "height_over_the_clean_face's_outermost_heavy_atom_ang": 1.5, "binding_energy_eV": {"r²SCAN": 1027.47, "HSE06": 1027.49, "PBEsol": 1027.31}, "shifts": [{"from": "free ZnEt2's Zn bonded to 2 C", "eV": {"r²SCAN": -0.95, "HSE06": -0.92, "PBEsol": -1.06}, "initial-state_part_in_r²SCAN_eV": 1.15, "final-state_part_in_r²SCAN_eV": -2.1}], "in_r²SCAN": {"bader_charge_without_and_with_the_hole_e": [0.55, 0.89], "species'_gain_of_bader_electrons_with_the_hole": 0.5, "correction_for_the_hole's_images_already_included_eV": 2.58}}, {"line": "C 1s", "atom": "C2", "which_is": "C in C2H5, bonded to 2 H and C, and to Si of the surface", "atoms_like_it_with_itself": 1, "bond_lengths_ang": {"H": [1.1, 1.1], "C": [1.53], "surface Si": [1.89]}, "height_over_the_clean_face's_outermost_heavy_atom_ang": 1.4, "binding_energy_eV": {"r²SCAN": 288.86, "HSE06": 288.85, "PBEsol": 288.89}, "shifts": [{"from": "free ZnEt2's C bonded to 2 H, C and Zn", "eV": {"r²SCAN": -0.6, "HSE06": -0.61, "PBEsol": -0.72}, "initial-state_part_in_r²SCAN_eV": 1.16, "final-state_part_in_r²SCAN_eV": -1.76}], "in_r²SCAN": {"bader_charge_without_and_with_the_hole_e": [-0.65, -1.35], "species'_gain_of_bader_electrons_with_the_hole": 0.24, "correction_for_the_hole's_images_already_included_eV": 2.6}}, {"line": "C 1s", "atom": "C3", "which_is": "C in C2H5Zn, bonded to 2 H, C and Zn", "atoms_like_it_with_itself": 1, "bond_lengths_ang": {"H": [1.09, 1.09], "C": [1.53], "Zn": [1.94]}, "height_over_the_clean_face's_outermost_heavy_atom_ang": 2.8, "binding_energy_eV": {"r²SCAN": 288.79, "HSE06": 288.77, "PBEsol": 288.87}, "shifts": [{"from": "free ZnEt2's C bonded to 2 H, C and Zn", "eV": {"r²SCAN": -0.67, "HSE06": -0.69, "PBEsol": -0.74}, "initial-state_part_in_r²SCAN_eV": 1.02, "final-state_part_in_r²SCAN_eV": -1.69}], "in_r²SCAN": {"bader_charge_without_and_with_the_hole_e": [-0.22, -1.14], "species'_gain_of_bader_electrons_with_the_hole": 0.4, "correction_for_the_hole's_images_already_included_eV": 2.91}}, {"line": "C 1s", "atom": "C4", "which_is": "C in C2H5, bonded to 3 H and C", "atoms_like_it_with_itself": 1, "bond_lengths_ang": {"H": [1.09, 1.09, 1.09], "C": [1.53]}, "height_over_the_clean_face's_outermost_heavy_atom_ang": 1.5, "binding_energy_eV": {"r²SCAN": 289.4, "HSE06": 289.38, "PBEsol": 289.35}, "shifts": [{"from": "free ZnEt2's C bonded to 3 H and C", "eV": {"r²SCAN": -0.97, "HSE06": -0.99, "PBEsol": -1.06}, "initial-state_part_in_r²SCAN_eV": 0.83, "final-state_part_in_r²SCAN_eV": -1.8}], "in_r²SCAN": {"bader_charge_without_and_with_the_hole_e": [-0.01, -1.12], "species'_gain_of_bader_electrons_with_the_hole": 0.14, "correction_for_the_hole's_images_already_included_eV": 2.67}}, {"line": "C 1s", "atom": "C5", "which_is": "C in C2H5Zn, bonded to 3 H and C", "atoms_like_it_with_itself": 1, "bond_lengths_ang": {"H": [1.09, 1.1, 1.1], "C": [1.53]}, "height_over_the_clean_face's_outermost_heavy_atom_ang": 2.2, "binding_energy_eV": {"r²SCAN": 289.44, "HSE06": 289.43, "PBEsol": 289.4}, "shifts": [{"from": "free ZnEt2's C bonded to 3 H and C", "eV": {"r²SCAN": -0.93, "HSE06": -0.94, "PBEsol": -1.01}, "initial-state_part_in_r²SCAN_eV": 0.89, "final-state_part_in_r²SCAN_eV": -1.82}], "in_r²SCAN": {"bader_charge_without_and_with_the_hole_e": [-0.04, -1.06], "species'_gain_of_bader_electrons_with_the_hole": 0.22, "correction_for_the_hole's_images_already_included_eV": 2.81}}, {"line": "Ge 3d5/2", "atom": "Ge6", "which_is": "surface Ge bonded to 3 Si, and to Zn of the species", "atoms_like_it_with_itself": 1, "bond_lengths_ang": {"Si": [2.41, 2.43, 2.45], "species Zn": [2.36]}, "height_over_the_clean_face's_outermost_heavy_atom_ang": -0.4, "binding_energy_eV": {"r²SCAN": 33.81, "HSE06": 33.86, "PBEsol": 33.84}, "shifts": [{"from": "the substrate's own line", "eV": {"r²SCAN": -0.11, "HSE06": -0.08, "PBEsol": -0.08}, "initial-state_part_in_r²SCAN_eV": -0.19, "final-state_part_in_r²SCAN_eV": 0.08}], "in_r²SCAN": {"bader_charge_without_and_with_the_hole_e": [-0.36, -0.93], "correction_for_the_hole's_images_already_included_eV": 2.37}}, {"line": "Si 2p3/2", "atom": "Si7", "which_is": "surface Si bonded to 3 Ge, and to C of the species", "atoms_like_it_with_itself": 1, "bond_lengths_ang": {"Ge": [2.41, 2.41, 2.45], "species C": [1.89]}, "height_over_the_clean_face's_outermost_heavy_atom_ang": -0.4, "binding_energy_eV": {"r²SCAN": 104.28, "HSE06": 104.31, "PBEsol": 104.36}, "shifts": [{"from": "the substrate's own line", "eV": {"r²SCAN": 0.07, "HSE06": 0.08, "PBEsol": 0.07}, "initial-state_part_in_r²SCAN_eV": -0.08, "final-state_part_in_r²SCAN_eV": 0.15}], "in_r²SCAN": {"bader_charge_without_and_with_the_hole_e": [1.04, -0.01], "correction_for_the_hole's_images_already_included_eV": 2.36}}], "agreement_of_the_functionals": {"shifts_whose_sign_they_agree_on": 5, "shifts_whose_sign_they_disagree_on": 0, "other_shifts_within_0.1_eV_of_zero_in_one_or_more": 2, "their_mean_span": "0.08 eV, or 13% of the shifts' mean size"}, "clean_face's_top_atoms'_binding_energies_in_r²SCAN_eV": ["Ge bonded to Si and 2 Ge, 0.0 Å deep: 33.40", "Si bonded to 3 Ge, 0.9 Å deep: 104.36", "Ge bonded to 2 Si and Ge, 0.0 Å deep: 33.38", "Ge bonded to 3 Si, 0.1 Å deep: 33.32", "Si bonded to Si and 2 Ge, 0.9 Å deep: 104.31", "Si bonded to 2 Si and Ge, 0.9 Å deep: 104.28", "Ge bonded to Si and 3 Ge, 1.5 Å deep: 33.81", "Si bonded to Si and 3 Ge, 1.6 Å deep: 104.17"], "structure": {"about": "In Å, with z along the outward normal. The atoms with lines are numbered, and the rest of the species and the slab's nearest atoms follow.", "cell_ang": [[11.067, 0.0, 0.0], [0.0, 11.067, 0.0], [0.0, 0.0, 24.0]], "atoms": ["Zn1 0.00 0.00 0.00", "C2 3.23 -3.19 -0.04", "C3 -1.00 0.97 1.35", "C4 4.30 -4.28 0.06", "C5 -2.00 1.98 0.79", "Ge6 1.07 -1.04 -1.82", "Si7 2.84 -2.73 -1.83", "H 5.24 -3.96 -0.40", "H 4.52 -4.54 1.10", "H 3.98 -5.19 -0.45", "H 2.30 -3.52 0.43", "H 3.55 -2.28 0.48", "H -2.75 1.50 0.15", "H -2.55 2.50 1.58", "H -1.49 2.76 0.20", "H -0.28 1.46 2.01", "H -1.52 0.22 1.97", "Ge 1.91 -4.57 -3.09", "Ge 4.70 -1.74 -3.00", "Si 2.03 0.77 -3.10", "Si -0.70 -1.96 -3.21", "Si -2.82 -8.16 -2.35", "Ge -4.52 -6.63 -1.46", "Ge 5.75 0.01 -1.53", "Ge -0.72 -7.30 -2.99", "Si -3.65 -10.17 -3.14", "Ge 0.21 -5.53 -1.48", "Ge -3.62 -4.81 -2.95"]}, "run_times": ["the ground state of a slab in VASP, in PBEsol and then r²SCAN, with its answer to a field (87 atoms): 887 s on 16 vCPUs (AMD EPYC).", "the ground state of a slab in VASP, in PBEsol and then r²SCAN and then HSE06 (87 atoms): 951 s on 16 vCPUs (AMD EPYC).", "a core hole of a slab in VASP, in PBEsol and then r²SCAN, 7 runs (87 atoms): 313 to 592 s each on 16 vCPUs (AMD EPYC).", "a core hole of a slab in VASP, in PBEsol and then r²SCAN and then HSE06, 7 runs (87 atoms): 935 to 1,253 s each on 16 vCPUs (AMD EPYC, Intel Xeon)."]}